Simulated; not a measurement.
{"formula": "Ca5MgIn4", "space_group": "P4/mmm", "property": "surface energy and work function", "of": {"face": "(1 0 0)", "terminations": ["5 Ca, with MgIn4 at 1.93 Å beneath it as cut", "MgIn4, with 5 Ca at 1.93 Å beneath it as cut"]}, "method": {"name": "r²SCAN on a slab", "program": "dft", "known_error": "In our r²SCAN tests, work functions were 0.2 eV too low on average and up to 0.7 (37 faces of 16 crystals), and five elements' mean surface energies within 21% of measurement; compounds' are untested."}, "notes": ["The surface stress is rough: in our test on one face of a metal, it went from 0.8 to 1.9 N/m with the mesh and the thickness.", "The cut breaks 21.4 Ca–In (3.29 to 3.36 Å), 6.7 Ca–Ca (3.85 Å) and 5.4 Ca–Mg (3.42 Å) bonds per nm², for the two new faces together.", "The slab's two sides differ, so its energy and stress are their means, and any pair of numbers is in the order of the terminations.", "The slab is bare and stoichiometric. A learned potential (PET-OMat) chose its cut and starting positions, from which r²SCAN relaxed it, with its middle held. A reconstruction may have been missed, and no other thickness was tried."], "structure": {"cell": {"a": 3.855, "c": 19.383}, "sites": [["Ca", "1a", 0, 0, 0], ["Ca", "2g", 0, 0, 0.1967], ["Ca", "2g", 0, 0, 0.3935], ["Mg", "1d", 0.5, 0.5, 0.5], ["In", "2h", 0.5, 0.5, 0.0971], ["In", "2h", 0.5, 0.5, 0.298]], "relaxed_in": "r²SCAN", "starting_structure": "a calculated one from the Alexandria database", "slab": {"atoms": 30, "thickness_A": 11.6, "surface_cell": {"a": 3.85, "b": 19.38, "gamma": 90.0}}}, "values": {"mean_surface_energy_J_per_m2": 0.87, "work_function_eV": [2.66, 3.87], "mean_tensile_surface_stress_averaged_over_directions_N_per_m": 0.5, "outer_atoms_move_out_from_slab_middle_A": [{"Ca": {"least": -0.16, "greatest": 0.01}}, {"Mg": 0.12, "In": -0.13}]}, "ground_state": {"method": "r²SCAN", "program": "dft", "energy_above_hull_meV_per_atom": 17, "magnetic_order": "none"}, "notes_on_the_results": {"notes": ["Another cut of this face gives 0.9 J/m², as the mean of its two sides."]}, "run_times": {"this_property": ["The learned potential PET-OMat, first guess at the structure, which DFT may not use (10 atoms): 10 s on 4 vCPUs (AMD EPYC).", "The learned potential PET-OMat, screening and relaxations of candidate slabs, 3 runs (at most 112 atoms): from 25 s (1 face) to 4.6 min (15 faces) on 16 vCPUs (AMD EPYC), summing to 6.1 min.", "r²SCAN relaxation in a fixed cell, 4 runs (cell with vacuum): from 22 s (10 atoms, 100 k-points, 3 steps) to 51 s (30 atoms, 20 k-points, 4 steps) on 16 vCPUs, summing to 2.2 min.", "r²SCAN single point, 6 runs: from 11 s (10 atoms, 765 k-points) to 70 s (30 atoms, 45 k-points, cell with vacuum) on 16 vCPUs, summing to 3.0 min.", "r²SCAN single point (10 atoms, 225 k-points, cell with vacuum): 56 s on 4 vCPUs (Intel Xeon).", "Together these used 3.1 vCPU-hours.", "These runs were for 4 cuts of its faces together."]}}